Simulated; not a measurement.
{"formula": "ScB2", "space_group": "P6/mmm", "property": "the elastic constants, and the bulk, shear and Young's moduli, in a hybrid", "method": {"name": "small strains in a hybrid, starting from the crystal as relaxed in PBE0", "program": "dft", "run_in": "PBE0", "as_run": ["The DFT code strained the relaxed crystal in PBE0. Its stresses are corrected for a coarse k-mesh by runs of r²SCAN. r²SCAN has next to no gap there, so that correction is rough. With unscreened exchange a metal's shear constants may be further off."], "in_general": "The crystal is strained slightly along each independent direction, in the hybrid that relaxed it and its own magnetic order. Each cell's atoms are relaxed on a coarse k-mesh, and r²SCAN's change of stress on a fine one corrects for that, except in a magnetic or correlated insulator, or where a strain nearly closes r²SCAN's gap. The moduli are Hill's means at 0 K. The DFT code relaxes the crystal and each strained cell's atoms, and gives the stresses. Our own scripts combine them and fit the constants."}, "caution": "Some of these results are doubtful; see the notes after them.", "values": {"bulk_modulus_in_GPa": 202, "shear_modulus_in_GPa": 212, "Young's_modulus_in_GPa": 471}, "structure": {"cell": {"a": 3.135, "c": 3.51}, "sites": [["Sc", "1a", 0, 0, 0], ["B", "2d", "1/3", "2/3", 0.5]], "relaxed_in": "PBE0", "starting_structure": "a measured one from the Crystallography Open Database"}, "notes_on_the_results": {"notes": ["The DFT code strained the relaxed crystal in PBE0. Its stresses are corrected for a coarse k-mesh by runs of r²SCAN. r²SCAN has next to no gap there, so that correction is rough. With unscreened exchange a metal's shear constants may be further off.", "Elastic constants in GPa (atoms relaxed under strains of about 2%, x along a and y in the plane of a and b): C₁₁ = 531, C₁₂ = 54.0, C₁₃ = 62.0, C₃₃ = 413, C₄₄ = 197.", "A polycrystal, by Hill's mean: bulk modulus 202 GPa, shear modulus 212 GPa, Young's modulus 471 GPa, Poisson's ratio 0.11.", "With 1,210 k-points on the coarse mesh in place of 900, the bulk and shear moduli are 202 and 214 GPa, and single strains' stiffnesses move by up to 3%.", "Held at the hybrid's lattice and not its own, and with its atoms relaxed, r²SCAN gives a bulk modulus of 203 GPa and a shear modulus of 209 GPa."], "on_the_method": {"caveats": ["With 1,210 k-points on the coarse mesh in place of 900, the bulk and shear moduli are 202 and 214 GPa, and single strains' stiffnesses move by up to 3%."]}}, "run_times": {"this_calculation": ["r²SCAN relaxation in a fixed cell for the elastic constants, 5 runs (3 atoms, 11,109 k-points): from 3 s (1 step) to 31 s (3 steps) on 16 vCPUs, summing to 67 s.", "PBE0 relaxation in a fixed cell for the elastic constants, 4 runs (3 atoms, 900 k-points): from 23 s (1 step) to 1.7 min (3 steps) on 16 vCPUs, summing to 3.9 min.", "r²SCAN single point for the elastic constants, 10 runs (3 atoms): from 2 s (900 k-points) to 7 s (11,109 k-points) on 4 vCPUs, summing to 38 s.", "r²SCAN single point for the elastic constants, 2 runs (3 atoms, 11,109 k-points): 6 to 9 s each on 16 vCPUs (AMD EPYC).", "PBE0 single point for the elastic constants, 4 runs (3 atoms, 1,210 k-points): 15 to 82 s each on 16 vCPUs, summing to 3.0 min.", "Together these used 2.2 vCPU-hours."]}}